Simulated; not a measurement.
{"formula": "Sr2PtIrO6", "space_group": "C2/m", "property": "altermagnetism and spin splitting", "method": {"name": "r²SCAN", "program": "dft", "known_error": "Its classing of a given order agreed with a second analysis for all 137 antiferromagnets in our tests, so it is as sure as the calculated order and structure."}, "notes": ["In the calculated order, spins are opposed in all of the Ir–Ir pairs at 4.96 Å and in none at 5.38 Å. The real crystal's pattern can be another.", "The values leave out spin–orbit coupling.", "The remaining notes are on the crystal's structure and ground state.", "The ground state's two gaps alone don't show whether spin–orbit coupling has inverted the bands.", "With spin–orbit coupling a gap in r²SCAN is usually too narrow, unless the bands are inverted, so it needn't be nearer the real one than the gap without.", "The magnetic orders were compared without spin–orbit coupling, which is strong on Ir, and can change which is lowest.", "r²SCAN can choose the wrong magnetic order, or give one to a crystal that really has none."], "caution": "The crystal's structure or ground state is in some doubt; see the notes after the results.", "structure": {"cell": {"a": 10.709, "b": 5.384, "c": 4.956, "beta": 108.01}, "sites": [["Sr", "4i", 0.2282, 0, 0.713], ["Pt", "2a", 0, 0, 0], ["Ir", "2d", 0, 0.5, 0.5], ["O", "4i", 0.3302, 0, 0.2305], ["O", "8j", 0.0747, 0.2473, 0.3046]], "relaxed_in": "r²SCAN", "starting_structure": "a calculated one from the Alexandria database"}, "values": {"is_altermagnet": false, "largest_spin_moment_within_a_sphere_μB": 0.97}, "ground_state": {"method": "r²SCAN", "program": "dft", "energy_above_hull_meV_per_atom": 35, "magnetic_order": "antiferromagnetic"}, "notes_on_the_results": {"notes": ["It isn't an altermagnet, since a translation takes one spin's atoms to the other's, which makes the two spins' bands the same at every k-point. None of the orders that were searched is one.", "The remaining notes are on the crystal's structure and ground state.", "Without a U, the gap in r²SCAN of a compound with moments on an open d shell can be several times too narrow."]}}